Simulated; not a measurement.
{"formula": "KCoNpN3", "space_group": "P-1", "property": "altermagnetism and spin splitting", "method": {"name": "r²SCAN", "program": "dft", "known_error": "Its classing of a given order agreed with a second analysis for all 137 antiferromagnets in our tests, so it is as sure as the calculated order and structure."}, "notes": ["In the calculated order, spins are parallel out to 2.37 Å, and opposed in all of the Co–Co pairs at 2.40 Å and in none of the Co–Np pairs at 2.94 Å. The real crystal's pattern can be another.", "The values leave out spin–orbit coupling.", "The remaining notes are on the crystal's structure and ground state.", "One of its competing phases is an azide, and r²SCAN makes azides too stable beside N₂. So an azide can seem stable though the real one would release energy by giving off N₂.", "A partly filled 5f shell has several states in r²SCAN, and a calculation can end in one that is up to 0.1 eV per atom above the lowest, with another gap and another ranking of the magnetic orders. An order of the 5f electrons can distort a crystal far more here than it really does: in our tests it strained a cubic one by 3.5%.", "The moments on neptunium are the spins alone, without the orbital moment, which opposes the spin and is usually as large or larger. The real moments on neptunium, and their order, may be quite different, or they may vanish.", "r²SCAN puts the filled 5f levels of neptunium too high and the empty ones too low, so the real gap may be much wider than r²SCAN's.", "r²SCAN can choose the wrong magnetic order, or give one to a crystal that really has none.", "r²SCAN puts the magnetic metals Cr, Fe and Co too low in energy beside many of their compounds, so this crystal's energy above the hull may be too high."], "caution": "The crystal's structure or ground state is in some doubt; see the notes after the results.", "values": {"is_altermagnet": false, "largest_spin_moment_within_a_sphere_μB": 1.5}, "structure": {"cell": {"a": 3.457, "b": 7.607, "c": 7.993, "alpha": 75.17, "beta": 89.35, "gamma": 87.03}, "sites": [["K", "2i", 0.2345, 0.1938, 0.2771], ["Co", "2i", 0.2417, 0.073, 0.9044], ["Np", "2i", 0.2675, 0.6642, 0.3408], ["N", "2i", 0.1962, 0.1615, 0.6572], ["N", "2i", 0.269, 0.8455, 0.0554], ["N", "2i", 0.2862, 0.5212, 0.6388]], "relaxed_in": "r²SCAN", "starting_structure": "a calculated one from the Alexandria database"}, "ground_state": {"method": "r²SCAN", "program": "dft", "energy_above_hull_meV_per_atom": 81, "magnetic_order": "antiferromagnetic"}, "notes_on_the_results": {"notes": ["It isn't an altermagnet, since a translation takes one spin's atoms to the other's, which makes the two spins' bands the same at every k-point. None of the orders that were searched is one.", "The remaining notes are on the crystal's structure and ground state.", "The crystal's relaxation began in space group P2_1/m with 12 atoms in the primitive cell, and didn't keep that symmetry.", "Against the structure on which the magnetic orders were first compared, the lowest one's relaxation strains the crystal by up to 2.9% and shifts atoms by up to 0.19 Å."]}}